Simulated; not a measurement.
{"formula": "Ca2MnPt3Si4", "space_group": "P-4m2", "property": "relaxed structure and formation energy", "method": {"name": "r²SCAN", "program": "dft", "known_error": "On magnetic metals in our tests, it missed measured formation enthalpies by 0.08 eV per atom and volumes by 2% on average. Its competing phases and elements may have used any of our builds. Put on one zero, their energies agreed within 0.13 meV per atom in nine of ten, but about one magnetic run in fifty ended in another state."}, "notes": ["A learned potential took the relaxation's first steps, and DFT finished it. No distortion of lower symmetry was looked for, except any that an order of spins or orbitals brings, so the crystal may be unstable against one.", "The values with spin–orbit coupling rest on a further run, with no atom moved and the spins started along c. All the others leave it out.", "The hull is built from a list of measured and predicted phases of these elements, in the same method. Most of those were relaxed by a learned potential and then loosely by DFT, which in a few left the potential's cell as it was.", "In our tests the cohesive energies of 22 transition metals missed by 0.4 eV per atom on average, and a compound carries its elements' errors in proportion.", "The states at the Fermi level are averaged over about 0.1 eV.", "A label such as Pt1 counts that element's sites, in the structure's order.", "The formation energy is relative to fcc Ca, antiferromagnetic δ-Mn (lower in r²SCAN than its usual form), fcc Pt and diamond Si.", "Our list of phases has no other structure of this formula, so none was compared.", "r²SCAN can give a metal moments that are too large, or that the real one lacks, and can choose the wrong order."], "caution": "Some of these results are doubtful; see the notes after them.", "values": {"formation_energy_eV_per_atom": -0.901, "energy_above_hull_meV_per_atom": 0, "cohesive_energy_eV_per_atom": 5.21, "band_gap_eV": 0.0, "states_at_fermi_level_per_eV_per_atom": 0.44, "unenhanced_sommerfeld_coefficient_mJ_per_K2_per_mol_of_atoms": 1.04, "density_g_per_cm3": 7.98, "volume_Å3_per_atom": 17.34, "magnetic_order": "antiferromagnetic", "kind_of_order_is_decided_in_this_method": true, "net_moment_μB_per_formula_unit": 0.0, "formation_energy_with_spin_orbit_eV_per_atom": -0.896, "band_gap_with_spin_orbit_eV": 0.0, "states_at_fermi_level_with_spin_orbit_per_eV_per_atom": 0.42, "dimensions_of_bonding": 3, "is_polar": false, "nearest_neighbours_Å": {"Pt–Si": 2.42, "Mn–Si": 2.49, "Ca–Si": 3.13}, "neighbours": {"Ca": "8 Si (4 at 3.13 and 4 at 3.28 Å), 6 Pt (4 at 3.17 and 2 at 3.29 Å) and 2 Mn at 3.29 Å", "Mn": "4 Si at 2.49 Å, 4 Pt at 2.91 Å and 4 Ca at 3.29 Å", "Pt1": "4 Si at 2.49 Å, 4 Mn at 2.91 Å and 4 Ca at 3.29 Å", "Pt2": "5 Si (4 at 2.42 and 1 at 2.44 Å) and 4 Ca at 3.17 Å", "Si1 and Si2": "4 Pt at 2.42 Å, 4 Si at 2.91 Å and 4 Ca at 3.28 Å", "Si3": "3 Pt (1 at 2.44 and 2 at 2.49 Å), 2 Mn at 2.49 Å and 4 Ca at 3.13 Å"}, "shortest_distances_of_other_pairs_Å": {"Pt–Pt": 3.88}, "lowest_mixture_of_other_formulas": [{"formula": "CaPt2Si2", "space_group": "P4/nmm", "share_of_atoms": 0.4, "formation_energy_eV_per_atom": -1.013, "structure_is_by_analogy": true}, {"formula": "CaPtSi", "space_group": "P2_13", "share_of_atoms": 0.24, "formation_energy_eV_per_atom": -1.071, "structure_is_from": "the Materials Project"}, {"formula": "Ca2Pt3Si5", "space_group": "Ibam", "share_of_atoms": 0.2, "formation_energy_eV_per_atom": -0.881, "structure_is_from": "the Materials Project"}, {"formula": "Mn5Si3", "space_group": "P6_3/mcm", "share_of_atoms": 0.16, "formation_energy_eV_per_atom": -0.378, "structure_is_from": "the Materials Project"}], "energy_above_that_mixture_meV_per_atom": -2}, "structure": {"cell": {"a": 4.114, "c": 10.244}, "sites": [["Ca", "2g", 0, 0.5, 0.2511], ["Mn", "1a", 0, 0, 0], ["Pt", "1b", 0.5, 0.5, 0], ["Pt", "2g", 0, 0.5, 0.6251], ["Si", "1c", 0.5, 0.5, 0.5], ["Si", "1d", 0, 0, 0.5], ["Si", "2g", 0, 0.5, 0.863]], "relaxed_in": "r²SCAN", "before_relaxation": {"source": "a calculated one from the Alexandria database", "space_group": "P-4m2", "cell": {"a": 4.1, "c": 10.316}, "sites": [["Ca", "2g", 0, 0.5, 0.2498], ["Mn", "1a", 0, 0, 0], ["Pt", "1b", 0.5, 0.5, 0], ["Pt", "2g", 0, 0.5, 0.629], ["Si", "1c", 0.5, 0.5, 0.5], ["Si", "1d", 0, 0, 0.5], ["Si", "2g", 0, 0.5, 0.8687]]}}, "notes_on_the_results": {"notes": ["In its magnetic order, a distortion shifts atoms by up to 0.01 Å, which is averaged out in the structure that is given."]}, "run_times": {"relaxation_and_ground_state": ["The learned potential PET-OMat, first guess at the structure, which DFT may not use (10 atoms): 9 s on 4 vCPUs (AMD EPYC).", "r²SCAN single point, 4 runs (10 atoms, spin-polarised): from 13 s (64 k-points) to 42 s (486 k-points) on 4 vCPUs (AMD EPYC), summing to 1.9 min.", "r²SCAN single point, 10 runs (spin-polarised): from 15 s (20 atoms, 128 k-points, light settings) to 59 s (40 atoms, 64 k-points, light settings) on 16 vCPUs (AMD EPYC), summing to 5.2 min.", "r²SCAN relaxation, 3 runs (spin-polarised): from 21 s (10 atoms, 486 k-points, 4 steps) to 47 s (20 atoms, 135 k-points, 5 steps) on 16 vCPUs, summing to 97 s.", "r²SCAN single point with band energies (20 atoms, 280 k-points, bands at 113 k-points, spin-polarised): 97 s on 16 vCPUs (AMD EPYC).", "r²SCAN single point with density of states (20 atoms, 60 k-points, 480-point k-mesh for the density of states, spin-polarised): 37 s on 16 vCPUs (AMD EPYC).", "r²SCAN+SOC single point with density of states (20 atoms, 60 k-points, 480-point k-mesh for the density of states): 97 s on 16 vCPUs (AMD EPYC).", "Together these used 3.0 vCPU-hours."]}}